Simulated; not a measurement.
{"formula": "Y2MgS4", "space_group": "Pnma", "property": "orbital make-up of the electronic states", "method": {"name": "r²SCAN, with Löwdin's projections of the states", "program": "our DFT code", "known_error": "In our tests on 61 crystals, our DFT code and VASP agreed within 0.05 eV on a centre and 1 point on a share nine times in ten, but another choice of orbitals often changes a share by 10 to 60% of itself, and typically moves a centre by 0.1 eV, or by 0.3 for an early metal's d and 0.7 for a metal's p."}, "notes": ["Our DFT code projects the states on free atoms' orbitals, made orthogonal by Löwdin's method, and our own script averages over energy, so counts and shares are approximate.", "A shell's centre is the mean energy of the middle 80% of its filled states, over all its element's atoms, and its marks are the means around their 10% and 90% points. Its count includes its share of the bonds, so a formally empty shell has one too.", "Energies are from the valence-band top, and states are counted down to −17 eV. A shell may have gaps between its marks, so its centre is a mean and needn't be a level. Weight in a distant band can pull a mark far out, and the centre too.", "The shares of the highest filled and the lowest empty state are means over any states that are degenerate with them. Those within 0.3 eV can differ, since a flatter band nearby can outweigh that state.", "The rest of the states lies in shells that aren't named, such as most elements' outer s, or in no orbital, as between the atoms. Most metals' empty p shells aren't projected on, so their neighbours' counts and shares take in part of that weight.", "The d shell of Y is wide enough to take in part of the neighbours' states, so its weight in the filled states can be too high.", "The remaining notes are on the crystal's structure and ground state.", "The gap in r²SCAN is typically 20 to 30% too narrow, by our tests."], "caution": "The crystal's structure or ground state is in some doubt; see the notes after the results.", "values": {"filled_shells": {"Y 4d": {"electrons_per_atom": 1.7, "centre_eV": null, "lower_mark_eV": null, "upper_mark_eV": -1.0}, "S 3p": {"electrons_per_atom": 5.0, "centre_eV": -1.62, "lower_mark_eV": -3.0, "upper_mark_eV": -0.6}}, "shares_within_0.3_eV_of_the_valence_band_top_percent": {"S 3p": 95, "Y 4d": 3, "the rest": 2}, "shares_within_0.3_eV_of_the_conduction_band_bottom_percent": {"Y 4d": 83, "S 3p": 6, "the rest": 11}, "shares_of_the_highest_filled_state_percent": {"S 3p": 98, "Y 4d": 1, "the rest": 1}, "shares_of_the_lowest_empty_state_percent": {"Y 4d": 84, "S 3p": 4, "the rest": 12}}, "structure": {"cell": {"a": 13.47, "b": 7.884, "c": 6.515}, "sites": [["Y", "4a", 0, 0, 0], ["Y", "4c", 0.2312, 0.25, 0.4924], ["Mg", "4c", 0.404, 0.25, 0.9204], ["S", "4c", 0.0692, 0.25, 0.7439], ["S", "4c", 0.4096, 0.25, 0.2864], ["S", "8d", 0.1701, 0.5099, 0.237]], "relaxed_in": "r²SCAN", "starting_structure": "a calculated one from the Materials Project"}, "ground_state": {"method": "r²SCAN", "program": "our DFT code", "energy_above_hull_meV_per_atom": 23, "magnetic_order": "none"}, "notes_on_the_results": {"notes": ["Part of Y 4d lies far down, among the s bands, which pull its lower mark down to −11.3 eV, and can pull its centre too, which comes out at −3.07 eV, so neither is given as a value.", "The remaining notes are on the crystal's structure and ground state.", "Another structure of this formula, one from the Materials Project in space group Fd-3m, lies 12 meV per atom below the crystal."]}, "run_times": {"this_property": ["Our DFT code, r²SCAN single point with density of states (28 atoms, 48 k-points, 315-point k-mesh for the density of states): 49 s on 16 vCPUs (AMD EPYC)."]}}